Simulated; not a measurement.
{"formula": "Sr3Mo2O7", "space_group": "Immm", "property": "vacancy", "of": {"defect": "Sr vacancy", "charge": 0}, "method": {"name": "r²SCAN+U (U = 2.7 eV on Mo) supercell, relaxed in a fixed cell", "program": "dft", "known_error": ""}, "notes": ["An element's sites are numbered in the order in which the structure lists them.", "The remaining notes are on the crystal's structure and ground state.", "r²SCAN+U can choose the wrong magnetic order, or give one to a crystal that really has none.", "With a U, an order of the d orbitals can distort a crystal far more than it really does."], "caution": "Some of these results are doubtful; see the notes after them.", "structure": {"cell": {"a": 3.899, "b": 4.048, "c": 20.863}, "sites": [["Sr", "2a", 0, 0, 0], ["Sr", "4i", 0, 0, 0.1868], ["Mo", "4i", 0, 0, 0.4016], ["O", "2c", 0.5, 0.5, 0], ["O", "4i", 0, 0, 0.3028], ["O", "4j", 0.5, 0, 0.0974], ["O", "4j", 0.5, 0, 0.4024]], "relaxed_in": "r²SCAN+U (U = 2.7 eV on Mo)", "starting_structure": "a calculated one from the Materials Project"}, "values": {"formation_energy_with_its_atom_put_in_its_element_eV": null, "element_as": null, "change_of_net_moment_muB": null}, "ground_state": {"method": "r²SCAN+U", "program": "dft", "energy_above_hull_meV_per_atom": 19, "magnetic_order": "antiferromagnetic", "kind_of_order_is_decided_in_this_method": false}, "notes_on_the_results": {"notes": ["Those differ slightly, which adds to the error of any difference between the runs, and can by itself fail a check.", "Its energy isn't settled. The crystal itself has a lower form, into which the defect lets it relax. With the atom put back, the supercell of 96 atoms relaxes to 14 meV per atom under the crystal, or 1.37 eV in all. There O has moved furthest, by 0.22 Å, and to within 0.1 Å the space group is P-1. In a supercell of 96 atoms that repeats every 11.2 Å, the calculation gave 4.51 eV for the vacancy on Sr2, against fcc Sr (space group Fm-3m, ferromagnetic in r²SCAN, unlike the real metal; the moments lower that metal by about 8 meV per Sr atom). The vacancy is set against the supercell relaxed without it, which lies 1.37 eV under the undistorted crystal. A lone vacancy's energy in this crystal may be very different, so nothing here counts as a value. A learned potential (PET-OMat) finds the crystal itself ready to distort, as DFT does, so DFT started from the undistorted crystal. Other minima weren't looked for, and one may be lower.", "The remaining notes are on the crystal's structure and ground state.", "The crystal's relaxation began in space group I4/mmm with 12 atoms in the primitive cell, and didn't keep that symmetry.", "Another structure of this formula, one built by analogy in space group P1, lies 18 meV per atom below the crystal.", "The magnetic order is in doubt, since the runs that ranked the orders may have filled the orbitals differently.", "The crystal comes out as a metal with its U, which suits insulators: a U favours moments, and an order of charges or orbitals that would open a gap can be missed."]}, "run_times": {"this_property": ["The learned potential PET-OMat, relaxations of a supercell with a vacancy (95 atoms, 2 defect positions): 3.9 min on 16 vCPUs (AMD EPYC).", "r²SCAN+U relaxation in a fixed cell, 3 runs (18 k-points, spin-polarised): from 15 min (95 atoms, 8 steps) to 30 min (95 atoms, 13 steps) on 16 vCPUs (Intel Xeon), summing to 68 min.", "r²SCAN+U single point, 2 runs (24 atoms, spin-polarised): 17 s (72 k-points) and 73 s (480 k-points) on 16 vCPUs (Intel Xeon).", "r²SCAN+U single point (96 atoms, 120 k-points, spin-polarised): 19 min on 32 vCPUs (Intel Xeon).", "r²SCAN+U single point (95 atoms, 120 k-points, spin-polarised): 91 min on 32 vCPUs (Intel Xeon).", "Together these used 78 vCPU-hours.", "Its runs, timed or not, include those on the perfect crystal, but not any shared ones behind its element's energy."]}}